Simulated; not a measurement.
{"formula": "Rb2CaH4", "space_group": "I4/mmm", "property": "Bader charges", "method": {"name": "r²SCAN, with Bader's analysis of the density", "program": "our DFT code", "known_error": "In our tests on over 100 crystals, our DFT code's and VASP's mean charges of an element differed by 0.01 e in the median, and by about 0.3 e at most, in perchlorates, where our DFT code's match a calculation with all the electrons."}, "notes": ["A Bader charge is not an oxidation state: in a salt it's usually smaller, and in an alloy it also counts how the atoms share the space.", "Our own script averages the atoms' charges, and gives any maximum of the density on a bond between two like atoms of a non-metal or metalloid to those atoms.", "The remaining notes are on the crystal's structure and ground state.", "The gap in r²SCAN is typically 20 to 30% too narrow, by our tests."], "structure": {"cell": {"a": 4.481, "c": 14.778}, "sites": [["Rb", "4e", 0, 0, 0.3524], ["Ca", "2a", 0, 0, 0], ["H", "4c", 0, 0.5, 0], ["H", "4e", 0, 0, 0.1558]], "relaxed_in": "r²SCAN", "starting_structure": "a measured one, of the deuterated compound, from the Crystallography Open Database"}, "values": {"mean_charges_e": {"Rb": 0.79, "Ca": 1.5, "H": -0.77}, "mean_basin_volumes_Å3": {"Rb": 30.8, "Ca": 14.3, "H": 17.8}}, "ground_state": {"method": "r²SCAN", "program": "our DFT code", "energy_above_hull_meV_per_atom": 4, "magnetic_order": "none"}, "run_times": {"this_property": ["Our DFT code, r²SCAN single point with Bader charges (7 atoms, 243 k-points): 5 s on 4 vCPUs (AMD EPYC)."]}}